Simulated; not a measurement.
{"formula": "CaZnTeO5", "space_group": "C2/c", "property": "electric field gradients and quadrupole couplings", "method": {"name": "r²SCAN", "program": "dft", "known_error": "In our tests on 74 crystals, 83 quadrupole couplings of various elements lay typically 10% from the measured ones, and within 25% four times in five, though small ones can be far off."}, "notes": ["The gradients are for atoms at rest. Vzz is the tensor's principal value of largest size. A coupling is the size of eQVzz/h, for the isotope's tabulated quadrupole moment Q (Stone, IAEA, INDC(NDS)-0833, 2021). A site's number counts its element's sites in the structure's order.", "Spin–orbit coupling is left out, which can move the gradients at and beside Te. In our tests it moved some heavy elements' by next to nothing, and Bi's in Bi₂Se₃ by over half.", "The remaining notes are on the crystal's structure and ground state.", "The gap in r²SCAN is typically 20 to 30% too narrow, by our tests."], "structure": {"cell": {"a": 6.67, "b": 9.223, "c": 7.409, "beta": 114.56}, "sites": [["Ca", "4e", 0, 0.3312, 0.25], ["Zn", "4e", 0, 0.6903, 0.25], ["Te", "4a", 0, 0, 0], ["O", "4e", 0, 0.0707, 0.25], ["O", "8f", 0.0972, 0.1944, 0.5866], ["O", "8f", 0.1986, 0.4544, 0.9193]], "relaxed_in": "r²SCAN", "starting_structure": "a calculated one from the Alexandria database"}, "values": {"sites": {"Ca": {"Vzz_1e21_V_per_m2": 5.6, "asymmetry": 0.0, "isotope": "43Ca", "quadrupole_coupling_size_MHz": 5.53, "highest_NQR_line_MHz": 1.18}, "Zn": {"Vzz_1e21_V_per_m2": 3.63, "asymmetry": 0.34, "Vzz_axis": "at 70° to its shortest bond (to O)", "isotope": "67Zn", "quadrupole_coupling_size_MHz": 10.7, "highest_NQR_line_MHz": 3.14}, "Te": {"Vzz_1e21_V_per_m2": 18.0, "asymmetry": 0.5}, "O1": {"Vzz_1e21_V_per_m2": 13.3, "asymmetry": 0.64, "isotope": "17O", "quadrupole_coupling_size_MHz": 8.24, "highest_NQR_line_MHz": 2.31}, "O2": {"Vzz_1e21_V_per_m2": 11.0, "asymmetry": 0.24, "isotope": "17O", "quadrupole_coupling_size_MHz": 6.79, "highest_NQR_line_MHz": 2.01}, "O3": {"Vzz_1e21_V_per_m2": 12.4, "asymmetry": 0.23, "isotope": "17O", "quadrupole_coupling_size_MHz": 7.68, "highest_NQR_line_MHz": 2.28}}}, "ground_state": {"method": "r²SCAN", "program": "dft", "energy_above_hull_meV_per_atom": 22, "magnetic_order": "none"}, "run_times": {"this_property": ["r²SCAN single point with electric field gradients (16 atoms, 192 k-points): 9 s on 16 vCPUs (AMD EPYC)."]}}